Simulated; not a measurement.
{"reaction": "[Ga(H₂O)₆]³⁺ + CH₃S⁻ ⇌ [Ga(CH₃S)(H₂O)₅]²⁺ + H₂O", "what": "Binding of CH₃S⁻, to give Ga(III) with 1 × methanethiolate, at a net charge of +2", "ligand": {"name": "methanethiolate", "as_a_neutral_molecule": "CH₄S", "SMILES_without_its_movable_protons,_and_with_its_donors_numbered": "C[S-:1]"}, "about": "An equilibrium in water at 25 °C and infinite dilution, of the sort that decides what wet etches, cleans and polishes dissolve and keep in solution. A complex here has one central atom, and is given in its lowest form found, with whatever number of bound waters that has. Ions and ligands are crossed to fill series, so many of these species would really precipitate, polymerise or react further, or form too slowly to be seen, and none of that is considered.", "series": ["Binding of CH₃S⁻, to give M(III) with 1 × methanethiolate, at a net charge of +2", "Binding of L, with a charge of −1, to give Ga(III) with 1 × L, at a net charge of +2", "Binding of CH₃S⁻, to give Ga(III) with n × methanethiolate, at a net charge of +3 − n"], "method": {"solvent": "There are two models of the water, both inside a continuum. The fuller one gives each solute 12 explicit outer waters, beyond any that are bound to its centre. The other has no outer waters. The continuum has no hydrogen bonds, and hydrates small or highly charged ions too weakly, so without outer waters a reaction that neutralises charge is often too favourable by many powers of ten.", "structures": "The learned potential OrbMol-v2, with a cheap continuum and corrections from DFT, searched the number of bound waters, the donors, the protons' places, the shape and the conformation. The lowest forms were then relaxed in B3LYP-D4 by PySCF, in C-PCM water with SMD's radii, with def2-SVP on H to F, def2-TZVP on heavier atoms (less the main groups' f functions), and diffuse functions on N, chalcogens and halogens. They were ranked by their free energy in ωB97M-V, the main method, less 8 kJ/mol for each bound water, which is our estimate of its gain from outer waters. The lowest was given outer waters, as were any close second and any likely form with one or two more bound waters, which may last only among outer ones. The lowest of those was then taken, by that method and the potential's vibrations, or by DFT's own where those were in doubt. It's used in every method. The model with no outer waters uses the form from which that cluster was begun, which needn't be its own lowest. Except under its clusters, a species is described below as it is with no outer waters.", "outer_waters": "The learned potential searched about 250 arrangements of the outer waters on that form, and B3LYP-D4 relaxed the whole of the likeliest cluster in which the solute keeps its protons and ligands. Its vibrations are from one-sided differences of DFT's forces, less the potential's estimate of their anharmonic error. A solute X has the chemical potential of X(H₂O)₁₂, less that of (H₂O)₁₂ at a twelfth of the liquid's concentration. One minimum so stands for the liquid's many arrangements. Bound waters may come off as it relaxes, which leaves more than 12 outer ones, and those further ones are subtracted at water's own chemical potential. The solute's conformation isn't searched again among the waters, so it may keep an inner hydrogen bond that they would really open. A free ligand, or an ion with only water's ligands, usually has the mean of two or three independent searches. Any CCSD(T) value with outer waters is ωB97M-V's, plus what CCSD(T) changes in the reaction without them, in which each proton is for this counted as H₃O⁺ less H₂O. There is none if a species has another form among the waters.", "free_energies": "All methods share the terms for nuclear motion: a rigid rotor with B3LYP-D4's unscaled harmonic vibrations, from differences of its forces, with Grimme's free-rotor entropy for modes under about 100 cm⁻¹. Small imaginary wavenumbers, which waters' nearly free turns often give, count as real. The terms include the spin's multiplicity and the symmetry number, which for a complex and its clusters is that of its donors on the nearest ideal polyhedron, halved if it's chiral and its ligand isn't. A linear complex has the whole molecule's, if that is larger. Other forms, conformers and orbital degeneracy aren't counted. Solutes are at 1 mol/L, and water is the pure liquid.", "energies": "Final energies are single points by PySCF, in the def2-TZVPD basis with density fitting, in SMD's continuum of water at 25 °C, with SMD18's radii for Br and I and at least 2 Å for each metal. Elements past Kr have def2's scalar-relativistic core potentials, and there is no other relativity, no spin–orbit coupling and no counterpoise correction. The second continuum is C-PCM, with 1.2 times the van der Waals radii (1.32 Å for H, and at least 2.4 Å for metals) and no surface tensions. The values in a vacuum are on the same structures. There most ions with two or more negative charges don't bind their last electrons, which only the basis holds in. CCSD(T) is a composite estimate of its basis limit in a vacuum, with ωB97M-V's solvation energy added: Hartree–Fock in quadruple zeta, MP2's correlation extrapolated from triple and quadruple zeta (both by PySCF), and Psi4's DLPNO-CCSD(T) less its local MP2 in triple zeta, with its normal cut-offs, but for a tight one on pairs and looser ones on triples. The bases are jun-cc-pV(n+d)Z for H, B to F and Al to Cl, cc-pwCVnZ for the d block, and aug-cc-pwCVnZ less its highest diffuse shell for the heavier p block, with core potentials from Cu on. The d block's outer cores and the heavier p block's d shells are correlated, and other cores are frozen. On 14 small reactions of ours, the local approximation was 0.014 eV (0.6% of their mean size) from canonical CCSD(T) on average, and at most 0.04 eV (3%), and bound every complex a little too weakly.", "water": "With outer waters, a water molecule's chemical potential is the step from (H₂O)₁₂ to (H₂O)₁₃, by the means of about 16 searches of each. Without them, it's that of one molecule in the continuum, at 55.34 mol/L.", "properties": "Charges, spins and Wiberg's bond orders are of ωB97M-V's orbitals in SMD, in intrinsic atomic orbitals that are built on the free atoms' Hartree–Fock orbitals. The frontier levels are that calculation's too, where the lowest empty one is often a diffuse state, and the dipole is about the centre of mass.", "tests": "Of 464 species that were searched again with twice the starts, 13 came out over 14 kJ/mol lower with outer waters, which is 2.5 powers of ten in a constant, and 13 as much higher. The largest fall was 25 kJ/mol. Of 925 searches of outer waters on ions that had several, 1 ended over 25 kJ/mol above their middle one, or the lower of two. Such a stray is left out, but wouldn't be noticed in a complex with a ligand, which nearly always has only one. In 189 reactions with no outer waters, ωB97M-V/def2-QZVPPD was 2.9 kJ/mol from the main method on average (4.2% of their free energies' mean size). In 189 reactions with no outer waters, ωB97M-V by Psi4 was 0.9 kJ/mol from the main method on average (1.3% of their free energies' mean size).", "runs": "The runs below include those on rival forms, whose warnings needn't apply to the forms that are used."}, "doubts": ["Some of these results are doubtful; see the notes after them."], "results": [{"model": "with 12 outer waters", "equation": "[Ga(H₂O)₆]³⁺ + CH₃S⁻ ⇌ [Ga(CH₃S)(H₂O)₅]²⁺ + H₂O", "known_error": "Against 553 binding constants that were measured, or follow from measured constants, ωB97M-V's values with 12 outer waters were 2.5 powers of ten off on average (50% of their mean size), with a mean error of +1.8. The other methods' average misses were: PBE0-D3(BJ) 3.3, r²SCAN-D4 2.9, CCSD(T) 2.5 (on 131). Between like-charged cases that differ only in the ion or the ligand, the 2741 changes were off by 67% of their measured mean size, and 92% of the 1754 of a power of ten or more had the right sign. Within one oxidation state, the 2708 changes were off by 67% of their measured mean size, and 92% of the 1736 of a power of ten or more had the right sign. The check of ωB97M-V, whose marks were 2 powers of ten, 50% and 85%, was missed. For the 270 with a ligand that we class, like this one, as binding by one donor, the mean error was +0.3, with a standard deviation of 1.9. For the 51 with this case's charges, the mean error was +0.3, with a standard deviation of 2.1. For the 7 with this ion, the mean error was +3.3, with a standard deviation of 3.2. Too few have this ligand to give an error for those.", "scatter": "Independent searches of one solute's outer waters scatter by about 6 kJ/mol, which here is a standard deviation of about 1.3 in the value.", "log₁₀ K of binding": {"ωB97M-V": 7.0, "PBE0-D3(BJ)": 6.9, "r²SCAN-D4": 6.2, "CCSD(T)": 8.7}, "agreement": "The 4 methods agree in sign, and span 2.5, or 36% of ωB97M-V's value. They share the structures and the model of the water, whose errors aren't in that spread."}, {"model": "with no outer waters", "equation": "[Ga(H₂O)₆]³⁺ + CH₃S⁻ ⇌ [Ga(CH₃S)(H₂O)₅]²⁺ + H₂O", "known_error": "Against 553 binding constants that were measured, or follow from measured constants, ωB97M-V's values with no outer waters were 9.3 powers of ten off on average (185% of their mean size), with a mean error of +9.3. The other methods' average misses were: PBE0-D3(BJ) 10.0, r²SCAN-D4 10.1, LC-ωPBE-D3(BJ) 10.4, CCSD(T) 9.1 (on 188). Between like-charged cases that differ only in the ion or the ligand, the 2741 changes were off by 121% of their measured mean size, and 93% of the 1754 of a power of ten or more had the right sign. Within one oxidation state, the 2708 changes were off by 120% of their measured mean size, and 93% of the 1736 of a power of ten or more had the right sign. The check of ωB97M-V, whose marks were 2 powers of ten, 50% and 85%, was missed. For the 270 with a ligand that we class, like this one, as binding by one donor, the mean error was +6.9, with a standard deviation of 5.1. For the 51 with this case's charges, the mean error was +10.5, with a standard deviation of 5.4. For the 7 with this ion, the mean error was +16.2, with a standard deviation of 8.6. Too few have this ligand to give an error for those.", "log₁₀ K of binding": {"ωB97M-V": 21.6, "PBE0-D3(BJ)": 23.1, "r²SCAN-D4": 22.0, "LC-ωPBE-D3(BJ)": 23.1, "CCSD(T)": 23.4}, "agreement": "The 5 methods agree in sign, and span 1.8, or 8% of ωB97M-V's value. They share the structures and the model of the water, whose errors aren't in that spread.", "in_another_continuum": {"ωB97M-V in C-PCM": 24.7}}], "free_energy's_parts_kJ_per_mol": {"ωB97M-V energy in a vacuum": -1360.1, "ωB97M-V SMD solvation": 1232.6, "B3LYP-D4 nuclear motion, with spin and symmetry": 4.0, "total with no outer waters": -123.5, "ωB97M-V change to the model with outer waters": 83.7, "total with 12 outer waters": -39.8}, "species": [{"species": "[Ga(H₂O)₆]³⁺", "spin": "singlet", "coordination_number": 6, "shape": "octahedral", "bonds_to_the_centre": [{"donor": "H₂O", "B3LYP-D4_lengths_Å": [1.991, 1.992, 1.993, 1.997, 1.997, 1.997], "ωB97M-V_bond_orders": [0.4, 0.4, 0.4, 0.41, 0.41, 0.41]}], "ωB97M-V_charges_e": {"Ga": 1.45, "H₂O, on average": 0.26}, "most_positive_proton": {"on": "O", "ωB97M-V_charge_e": 0.459, "B3LYP-D4_bond_length_Å": 0.974}, "ωB97M-V_levels_eV": {"highest filled": -13.334, "lowest empty": 0.024}, "ωB97M-V_dipole_D": 5.44, "ωB97M-V_SMD_solvation_energy_kJ_per_mol": -2002.0, "CCSD_T1_diagnostic": 0.0099, "B3LYP-D4_zero_point_energy_kJ_per_mol": 399.4, "symmetry_number": 24, "searched": {"relaxations by the learned potential": 264, "constitutions ranked by DFT": 7, "forms that DFT began to relax": 4}, "its_clusters_with_outer_waters": [{"hydrogen_bonds_given_to_the_outer_waters": 12, "hydrogen_bonds_taken_from_them": 1, "ωB97M-V_charge_on_them_e": 1.03, "B3LYP-D4_bonds_to_the_centre_Å": {"H₂O": [1.981, 1.985, 1.989, 1.994, 2.031, 2.034]}, "ωB97M-V_chemical_potential_less_that_with_no_outer_waters_kJ_per_mol": -91.6}, {"hydrogen_bonds_given_to_the_outer_waters": 12, "hydrogen_bonds_taken_from_them": 2, "ωB97M-V_charge_on_them_e": 1.04, "B3LYP-D4_bonds_to_the_centre_Å": {"H₂O": [1.981, 1.982, 1.991, 1.997, 2.013, 2.026]}, "ωB97M-V_chemical_potential_less_that_with_no_outer_waters_kJ_per_mol": -92.7}, {"hydrogen_bonds_given_to_the_outer_waters": 12, "hydrogen_bonds_taken_from_them": 1, "ωB97M-V_charge_on_them_e": 1.04, "B3LYP-D4_bonds_to_the_centre_Å": {"H₂O": [1.988, 1.988, 1.991, 1.993, 2.008, 2.031]}, "ωB97M-V_chemical_potential_less_that_with_no_outer_waters_kJ_per_mol": -103.5}]}, {"species": "CH₃S⁻", "spin": "singlet", "ωB97M-V_most_negative_donor's_charge_e": -0.85, "ωB97M-V_levels_eV": {"highest filled": -6.916, "lowest empty": 1.245}, "ωB97M-V_dipole_D": 3.99, "ωB97M-V_SMD_solvation_energy_kJ_per_mol": -248.8, "CCSD_T1_diagnostic": 0.0096, "B3LYP-D4_zero_point_energy_kJ_per_mol": 94.8, "symmetry_number": 3, "searched": {"relaxations by the learned potential": 88, "constitutions ranked by DFT": 1, "forms that DFT began to relax": 1}, "its_clusters_with_outer_waters": [{"hydrogen_bonds_given_to_the_outer_waters": 0, "hydrogen_bonds_taken_from_them": 5, "ωB97M-V_charge_on_them_e": -0.41, "ωB97M-V_chemical_potential_less_that_with_no_outer_waters_kJ_per_mol": -42.9}, {"hydrogen_bonds_given_to_the_outer_waters": 0, "hydrogen_bonds_taken_from_them": 4, "ωB97M-V_charge_on_them_e": -0.39, "ωB97M-V_chemical_potential_less_that_with_no_outer_waters_kJ_per_mol": -34.1}, {"hydrogen_bonds_given_to_the_outer_waters": 0, "hydrogen_bonds_taken_from_them": 5, "ωB97M-V_charge_on_them_e": -0.42, "ωB97M-V_chemical_potential_less_that_with_no_outer_waters_kJ_per_mol": -40.4}]}, {"species": "[Ga(CH₃S)(H₂O)₅]²⁺", "spin": "singlet", "coordination_number": 6, "shape": "octahedral", "opposite_each_other": ["H₂O and H₂O", "H₂O and H₂O", "H₂O and thiol S of CH₃S"], "bonds_to_the_centre": [{"donor": "thiol S of CH₃S", "B3LYP-D4_lengths_Å": [2.266], "ωB97M-V_bond_orders": [0.91]}, {"donor": "H₂O", "B3LYP-D4_lengths_Å": [2.05, 2.061, 2.072, 2.076, 2.077], "ωB97M-V_bond_orders": [0.36, 0.36, 0.35, 0.35, 0.35]}], "ωB97M-V_charges_e": {"Ga": 1.15, "CH₃S": -0.3, "H₂O, on average": 0.23}, "most_positive_proton": {"on": "O", "ωB97M-V_charge_e": 0.451, "B3LYP-D4_bond_length_Å": 0.973}, "ωB97M-V_levels_eV": {"highest filled": -8.852, "lowest empty": 0.171}, "ωB97M-V_dipole_D": 16.51, "ωB97M-V_SMD_solvation_energy_kJ_per_mol": -987.3, "CCSD_T1_diagnostic": 0.0112, "B3LYP-D4_zero_point_energy_kJ_per_mol": 431.6, "symmetry_number": 4, "searched": {"relaxations by the learned potential": 132, "constitutions ranked by DFT": 7, "forms that DFT began to relax": 7}, "other_forms": [{"form": "[Ga(CH₃S)(H₂O)₄]²⁺", "spin": "singlet", "shape": "trigonal bipyramidal", "donors": {"thiol S of CH₃S": 1, "H₂O": 4}, "free_energy_above_it_with_no_outer_waters_kJ_per_mol": {"ωB97M-V": 17.0, "PBE0-D3(BJ)": 13.9, "r²SCAN-D4": 19.5, "LC-ωPBE-D3(BJ)": 12.7}}], "B3LYP-D4_harmonic_wavenumbers_cm⁻¹": "69i 61i 58 102 108 137 143 150 159 168 174 184 186 193 211 223 244 279 298 350 359 373 391 437 454 460 481 514 666 678 694 698 718 761 962 972 1328 1424 1431 1571 1580 1581 1585 1612 3047 3147 3160 3715 3718 3720 3721 3727 3792 3793 3796 3796 3798", "B3LYP-D4_atoms_Å": "Ga 0.000 0.000 0.000; C -1.810 1.733 2.059; S -0.627 2.062 0.698; H -2.693 1.192 1.697; H -1.336 1.166 2.870; H -2.123 2.713 2.445; O -1.202 -1.188 1.160; O 1.337 0.806 -1.370; O 1.510 -0.276 1.392; O 0.664 -1.813 -0.762; O -1.391 -0.226 -1.504; H 1.880 0.549 1.752; H 0.621 -2.574 -0.158; H -1.797 -1.795 0.686; H 2.279 0.721 -1.140; H -1.731 0.601 -1.888; H 1.558 -1.820 -1.148; H 2.265 -0.839 1.144; H -0.756 -1.714 1.847; H -1.151 -0.807 -2.248; H 1.252 0.492 -2.288", "its_clusters_with_outer_waters": [{"hydrogen_bonds_given_to_the_outer_waters": 9, "hydrogen_bonds_taken_from_them": 2, "ωB97M-V_charge_on_them_e": 0.68, "B3LYP-D4_bonds_to_the_centre_Å": {"thiol S of CH₃S": [2.315], "H₂O": [1.987, 2.033, 2.037, 2.054, 2.124]}, "ωB97M-V_chemical_potential_less_that_with_no_outer_waters_kJ_per_mol": -60.4}], "the_first_cluster's_B3LYP-D4_atoms_Å": "Ga 0.000 0.000 0.000; C -1.694 2.015 1.978; S -1.297 1.907 0.195; H -2.392 1.221 2.271; H -0.786 1.946 2.590; H -2.167 2.992 2.151; O -0.752 -0.976 1.643; O 0.799 0.733 -1.724; O 1.601 0.515 1.143; O 1.033 -1.669 -0.309; O -1.446 -0.977 -1.211; H 1.662 1.393 1.620; H 0.733 -2.552 0.025; H -1.432 -1.652 1.398; H 1.543 1.390 -1.659; H -2.064 -0.373 -1.654; H 1.792 -1.775 -0.948; H 2.467 0.384 0.675; H -0.057 -1.496 2.136; H -1.091 -1.607 -1.914; H 1.000 0.135 -2.495; O -0.528 -2.662 -3.022; H -1.205 -3.105 -3.590; H 0.068 -3.367 -2.677; O 1.100 4.014 0.085; H 0.800 4.920 -0.089; H 0.288 3.443 0.052; O 0.976 -2.648 2.842; H 1.899 -2.352 2.830; H 0.909 -3.299 2.112; O 1.376 -4.407 -1.998; H 1.666 -5.170 -2.521; H 2.144 -3.806 -1.964; O 1.327 -0.880 -3.793; H 0.598 -1.547 -3.700; H 1.278 -0.527 -4.693; O 3.860 0.301 -0.356; H 3.670 1.162 -0.797; H 4.726 0.403 0.066; O -2.319 -2.942 0.573; H -2.351 -2.365 -0.217; H -3.235 -3.194 0.767; O 0.229 -4.098 0.530; H -0.736 -3.934 0.462; H 0.524 -4.473 -0.326; O 3.105 -1.893 -1.937; H 2.688 -1.509 -2.738; H 3.550 -1.141 -1.487; O -2.404 -3.883 -4.596; H -2.392 -3.566 -5.513; H -3.313 -3.726 -4.296; O 1.871 2.836 2.424; H 1.686 3.447 1.673; H 2.805 2.974 2.644; O 2.773 2.552 -1.485; H 3.030 3.002 -2.303; H 2.258 3.211 -0.954"}], "notes_on_the_results": {"doubts": ["CH₃S⁻: In a cluster with outer waters: It has an imaginary wavenumber of 119i cm⁻¹, which was counted as real, so it may not be a minimum."]}, "run_times": ["a search by a learned potential (OrbMol-v2, with a cheap continuum), with single points by B3LYP-D4 in C-PCM water in PySCF, 3 runs (3 to 22 atoms): 18 to 231 s each on 8 vCPUs (AMD EPYC).", "relaxation of the likeliest forms by B3LYP-D4 in C-PCM water, in PySCF, 2 runs (19 to 21 atoms): 287 to 467 s each on 8 vCPUs (AMD EPYC).", "a search by a learned potential (OrbMol-v2, with a cheap continuum), with single points and forces by B3LYP-D4 in C-PCM water in PySCF, 2 runs (21 to 22 atoms): 124 to 246 s each on 8 vCPUs (AMD EPYC, Intel Xeon).", "relaxation of the likeliest forms by B3LYP-D4 in C-PCM water, in PySCF, 2 runs (3 to 5 atoms): 17 to 29 s each on 4 vCPUs (AMD EPYC).", "vibrations by B3LYP-D4 in C-PCM water, in PySCF, 2 runs (3 to 5 atoms): 5 to 18 s each on 4 vCPUs (AMD EPYC).", "def2-TZVPD single points in PySCF, in four functionals in SMD water, and in ωB97M-V also in C-PCM and a vacuum, 9 runs (3 to 21 atoms): 11 to 503 s each on 4 vCPUs (AMD EPYC, Intel Xeon).", "vibrations by B3LYP-D4 in C-PCM water, in PySCF, 3 runs (18 to 21 atoms): 231 to 376 s each on 16 vCPUs (AMD EPYC, Intel Xeon).", "a search of outer waters by a learned potential (OrbMol-v2, with a cheap continuum), 7 runs (41 to 57 atoms): 345 to 1,112 s each on 32 vCPUs (AMD EPYC, Intel Xeon).", "relaxation with outer waters by B3LYP-D4 in C-PCM water, in PySCF, 7 runs (41 to 57 atoms): 333 to 1,079 s each on 16 vCPUs (AMD EPYC, Intel Xeon).", "vibrations with outer waters by B3LYP-D4 in C-PCM water, in PySCF, 11 runs (41 to 57 atoms): 874 to 3,391 s each on 32 vCPUs (AMD EPYC, Intel Xeon).", "def2-TZVPD single points in PySCF, in three functionals in SMD water, 3 runs (55 atoms): 912 to 1,044 s each on 16 vCPUs (AMD EPYC).", "def2-TZVPD single points in PySCF, in three functionals in SMD water, 3 runs (41 atoms): 575 to 874 s each on 8 vCPUs (AMD EPYC, Intel Xeon).", "def2-TZVPD single points in PySCF, in three functionals in SMD water (57 atoms): 749 s on 32 vCPUs (Intel Xeon)."]}